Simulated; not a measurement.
{"formula": "Ni3Ir", "space_group": "P6_3/mmc", "property": "Mössbauer parameters", "of": {"nucleus": "193Ir"}, "method": {"name": "r²SCAN", "program": "dft", "known_error": "These runs use the DFT code's usual PAW data, as the ground state did."}, "notes": ["The hyperfine field rests on the calculated magnetic order, leaves out its orbital and dipolar parts, which can be as large, and isn't given as a value. It has hardly been tested at this nucleus, and may be several times off.", "Spin–orbit coupling is left out, which can move the gradients at and beside Ir. In our tests it moved some heavy elements' by next to nothing, and Bi's in Bi₂Se₃ by over half.", "The gradients are those of the magnetic state, whose order, uneven filling of the orbitals or slight distortion can give a site a gradient or an asymmetry that the structure's symmetry forbids.", "The remaining notes are on the crystal's structure and ground state.", "The magnetic orders were compared without spin–orbit coupling, which is strong on Ir, and can change which is lowest.", "r²SCAN can give a metal moments that are too large, or that the real one lacks, and can choose the wrong order."], "values": {"sites": {"Ir": {"isomer_shift_mm_per_s": 0.61, "quadrupole_splitting_mm_per_s": 0.16, "Vzz_1e21_V_per_m2": 1.04, "asymmetry": 0, "Vzz_axis": "along c", "contact_hyperfine_field_T": null}}}, "structure": {"cell": {"a": 5.092, "c": 4.147}, "sites": [["Ni", "6h", 0.8351, 0.6702, 0.25], ["Ir", "2c", "1/3", "2/3", 0.25]], "relaxed_in": "r²SCAN", "starting_structure": "a calculated one from the Alexandria database"}, "ground_state": {"method": "r²SCAN", "program": "dft", "energy_above_hull_meV_per_atom": 54, "magnetic_order": "ferromagnetic"}, "notes_on_the_results": {"notes": ["The parameters are for atoms at rest. Velocities are for the γ ray of 73 keV. The splitting has the sign of eQVzz, for the ground level's tabulated quadrupole moment Q of +751 mb (Stone, IAEA, INDC(NDS)-0833, 2021).", "At Ir the calculation gives a contact hyperfine field of −60.9 T, counted as positive along the crystal's net spin moment.", "By Löwdin's projections in the DFT code, Ir's d orbitals hold 8.11 electrons, and dxy + dx²−y² − (dxz + dyz)/2 − dz² is 0.00, with z along the axis of Vzz. These counts move charge from anions to cations, so they compare only between sites with like neighbours, and to about 0.03 electron. A positive imbalance makes Vzz more positive, but uneven p orbitals, which aren't counted, often outweigh it.", "The isomer shift is against Ir metal, from the density at the nucleus by a straight line that is fitted to the measured shifts of 7 sites. So few sites make the known error itself unsure, and five of them are complex ions, which we calculated in salts of our own choice.", "The remaining notes are on the crystal's structure and ground state.", "Another structure of this formula, one from Alexandria in space group Pnma, lies 39 meV per atom below the crystal."]}, "run_times": {"this_property": ["r²SCAN single point with electric field gradients (8 atoms, 5,120 k-points, spin-polarised): 46 s on 16 vCPUs (Intel Xeon).", "r²SCAN single point with electric field gradients on a coarser k-mesh as a check (8 atoms, 2,535 k-points, spin-polarised): 3.8 min on 4 vCPUs (Intel Xeon).", "r²SCAN single point (8 atoms, 1,200 k-points, spin-polarised): 1.8 min on 4 vCPUs (Intel Xeon).", "Together these used 35 vCPU-minutes."]}}